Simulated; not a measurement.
{"formula": "Ag3VO4", "space_group": "C2/c", "property": "an insulator's gap by self-consistent GW, the same whatever the starting functional", "method": {"name": "QSGW, starting from the crystal as relaxed in r²SCAN", "program": "VASP 6.6.1; our DFT code", "as_run": ["QSGW, by VASP on top of our DFT code's G₀W₀, on the structure that r²SCAN relaxed in our DFT code, without spin–orbit coupling or phonons. Starting from HSE06, the levels and orbitals are iterated in both G and the screening."], "by_quantity": ["band gap, least direct gap: QSGW"], "in_general": "Quasiparticle self-consistent GW iterates the levels and orbitals until they reproduce themselves, so it doesn't depend on the starting functional. Its screening lacks the attraction between electrons and holes and is too weak, so its gaps were 0.55 eV wider than measured ones on average over 154 crystals (Großmann and colleagues, 2025). Spin–orbit coupling and phonons, which both narrow gaps, are left out. Our DFT code calculates the first step and VASP the further cycles. Our own scripts extrapolate the first step in plane waves and k-points, add the cycles' change, corrected for their coarse mesh, and interpolate onto denser bands."}, "notes": ["QSGW, by VASP on top of our DFT code's G₀W₀, on the structure that r²SCAN relaxed in our DFT code, without spin–orbit coupling or phonons. Starting from HSE06, the levels and orbitals are iterated in both G and the screening."], "values": {"band_gap_by_QSGW_in_eV": 2.98, "least_direct_gap_by_QSGW_in_eV": 3.37}, "structure": {"cell": {"a": 10.083, "b": 4.986, "c": 10.202, "beta": 115.64}, "sites": [["Ag", "4a", 0, 0, 0], ["Ag", "8f", 0.2378, 0.4528, 0.0945], ["V", "4e", 0, 0.5358, 0.25], ["O", "8f", 0.0931, 0.3329, 0.3979], ["O", "8f", 0.1207, 0.2653, 0.7127]], "relaxed_in": "r²SCAN", "starting_structure": "a measured one from the Crystallography Open Database"}, "notes_on_the_results": {"notes": ["Band gap by QSGW: 2.98 eV, indirect, from a point near k = (0, 0.59, 0) to a point near k = (0, 0.13, 0). The least direct gap is 3.37 eV, at a point near k = (0, 0.33, 0). Here k is in the reciprocal axes of the conventional cell.", "Between the two edge states HSE06 gives a gap of 2.04 eV, one step of GW from it gives 2.41 and QSGW gives 2.98."], "on_the_method": {"caveats": ["The numerical error is about ±0.21 eV, its largest part from the wide broadening with which the cycles were run."], "uncertainty_of_the_calculation": {"band gap": "0.21 eV"}}}, "run_times": {"this_calculation": ["Our DFT code, G₀W₀@HSE06 quasiparticle energies with their ground state, 2 runs (16 atoms, 619 bands, 100 eV screening cutoff): 50 s (15 k-points) and 81 s (32 k-points) on 16 vCPUs (Intel Xeon).", "Our DFT code, G₀W₀@r²SCAN quasiparticle energies with their ground state, 3 runs (16 atoms, 4 k-points): from 14 s (619 bands, 100 eV screening cutoff) to 50 s (1,207 bands, 165 eV screening cutoff) on 4 vCPUs (Intel Xeon), summing to 95 s.", "Our DFT code, G₀W₀@r²SCAN quasiparticle energies with their ground state (16 atoms, 4 k-points, 2,295 bands, 260 eV screening cutoff): 99 s on 16 vCPUs (Intel Xeon).", "Our DFT code, r²SCAN single point with band energies, 2 runs (16 atoms, 50 k-points): 12 s (bands at 11 k-points) and 13 s (bands at 2 k-points) on 4 vCPUs (Intel Xeon)."]}}